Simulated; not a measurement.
{"formula": "Sr4PbCeO8", "space_group": "P2/m", "property": "orbital make-up of the electronic states", "method": {"name": "r²SCAN, with Löwdin's projections of the states", "program": "our DFT code", "known_error": "In our tests on 61 crystals, our DFT code and VASP agreed within 0.05 eV on a centre and 1 point on a share nine times in ten, but another choice of orbitals often changes a share by 10 to 60% of itself, and typically moves a centre by 0.1 eV, or by 0.3 for an early metal's d and 0.7 for a metal's p."}, "notes": ["Our DFT code projects the states on free atoms' orbitals, made orthogonal by Löwdin's method, and our own script averages over energy, so counts and shares are approximate.", "A shell's centre is the mean energy of the middle 80% of its filled states, over all its element's atoms, and its marks are the means around their 10% and 90% points. Its count includes its share of the bonds, so a formally empty shell has one too.", "What a shell has below the lowest energy that is counted, as in the 2s bands of N, O and F, is left out, so its count can be short.", "Energies are from the valence-band top, and states are counted down to −12 eV, or −17 for Pb 6s. A shell may have gaps between its marks, so its centre is a mean and needn't be a level. Weight in a distant band can pull a mark far out, and the centre too.", "The shares of the highest filled and the lowest empty state are means over any states that are degenerate with them. Those within 0.3 eV can differ, since a flatter band nearby can outweigh that state.", "The rest of the states lies in shells that aren't named, such as most elements' outer s, or in no orbital, as between the atoms. Most metals' empty p shells aren't projected on, so their neighbours' counts and shares take in part of that weight.", "The empty d shell of Sr is projected on for the shares, and not for the counts.", "The d shells of Sr and Ce are wide enough to take in part of the neighbours' states, so their weight in the filled states can be too high.", "These states are calculated without spin–orbit coupling, which would split Ce 4f and Pb 6p.", "The remaining notes are on the crystal's structure and ground state.", "The gap in r²SCAN is typically 20 to 30% too narrow, by our tests."], "structure": {"cell": {"a": 6.142, "b": 3.569, "c": 10.24, "beta": 91.4}, "sites": [["Sr", "2m", 0.0702, 0, 0.6848], ["Sr", "2m", 0.4312, 0, 0.176], ["Pb", "1b", 0, 0.5, 0], ["Ce", "1h", 0.5, 0.5, 0.5], ["O", "2m", 0.2229, 0, 0.9508], ["O", "2m", 0.2718, 0, 0.4538], ["O", "2n", 0.139, 0.5, 0.1912], ["O", "2n", 0.3635, 0.5, 0.6957]], "relaxed_in": "r²SCAN", "starting_structure": "a calculated one, made by putting other elements into a structure from the Materials Project or the Crystallography Open Database and relaxing it with the learned potential PET-OMat"}, "values": {"filled_shells": {"Pb 6s": {"electrons_per_atom": 1.0, "centre_eV": -6.38, "lower_mark_eV": -7.3, "upper_mark_eV": -5.9}, "Pb 6p": {"electrons_per_atom": 1.0, "centre_eV": -2.75, "lower_mark_eV": -3.2, "upper_mark_eV": -1.9}, "Ce 5d": {"electrons_per_atom": 1.5, "centre_eV": -1.98, "lower_mark_eV": -2.6, "upper_mark_eV": -1.1}, "Ce 4f": {"electrons_per_atom": 0.9, "centre_eV": -0.7, "lower_mark_eV": -1.6, "upper_mark_eV": -0.1}, "O 2p": {"electrons_per_atom": 5.1, "centre_eV": -1.26, "lower_mark_eV": -2.6, "upper_mark_eV": -0.4}}, "shares_within_0.3_eV_of_the_valence_band_top_percent": {"O 2p": 81, "Ce 4f": 9, "Sr 4d": 3, "the rest": 6}, "shares_within_0.3_eV_of_the_conduction_band_bottom_percent": {"O 2p": 39, "Pb 6s": 25, "Ce 4f": 8, "Sr 4d": 6, "the rest": 22}, "shares_of_the_highest_filled_state_percent": {"O 2p": 85, "Ce 4f": 8, "Sr 4d": 1, "the rest": 6}, "shares_of_the_lowest_empty_state_percent": {"O 2p": 39, "Pb 6s": 25, "Sr 4d": 6, "the rest": 30}}, "ground_state": {"method": "r²SCAN", "program": "our DFT code", "energy_above_hull_meV_per_atom": 3, "magnetic_order": "none"}, "run_times": {"this_property": ["Our DFT code, r²SCAN single point with density of states, 2 runs (14 atoms, 84 k-points, 864-point k-mesh for the density of states): 19 to 40 s each on 16 vCPUs.", "Of these, the runs added for the analysis of the shells (methods run: r²SCAN) used 11 vCPU-minutes.", "Of these, the runs added for the analysis of the band edges (methods run: r²SCAN) used 5.1 vCPU-minutes.", "A calculation may also rest on runs that weren't added for it."]}}